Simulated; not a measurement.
{"material": "amorphous SiO₂/largely crystalline HfO₂ with an oxide layer of 50% Ge and 50% Sr, at 3.6×10¹⁴ cations/cm²", "family": "thinner and thicker dipole layers between amorphous silica and largely crystalline hafnia", "design": {"dopant": "Sr", "codopant": "Ge", "share": 50, "cations": 4}, "added_cations_1e14_per_cm2": {"Ge": 1.81, "Sr": 1.81}, "method": "Learned potentials made this structure. NEP89 quenched the two films, and PET-MAD relaxed them, and then, with every mass set to 25 u, melted the middle of the stack at 5000 K, held it at 3200 K for 4.5 ps, cooled it to 1400 K in 9 ps and then to 100 K, and relaxed it. r²SCAN at 500 eV (PAW, Γ point, dipole correction) then relaxed it for up to 12 steps, towards 0.12 eV/Å. Atoms tagged 0 stayed where the potentials put them, and those tagged 2 moved as one body. The undoped stacks' and crystalline oxides' values were calculated beforehand in the DFT code, with the same PAW files. A threshold shift is the vacuum step of a blank, which is the same stack with a layer of HfO₂, less this stack's. The blank's layer has as many cations as this one. What HSE06 adds to the blank is taken from a blank with eight. No cell was tested for whether bonds still join the silica to the hafnia.", "check_against_measurements": "At this dose the method failed its check. With La, Al and Y, mean shifts from the blank were 0.165 V off, where predicting no shift gives 0.166, though the three came out in the measured order. From the stack with no layer, which wasn't the check's zero, they were 0.05 V off. The measured values were interpolated or scaled from other doses, and the other elements and quantities are unchecked at this one. No measured shift was compared for Ge. Measured with Sr alone, in other stacks: the most negative of five caps of unknown dose (Kirsch et al., Applied Physics Letters, 2008), whose shifts were 0.25 to 0.6 V in size (Sivasubramani et al., VLSI Symposium 2007).", "limits": "There is no silicon channel, gate metal or fixed charge, and the layer was put at the interface by hand. The potentials have no explicit long-range electrostatics. PET-MAD's energies favour large dipoles more than r²SCAN's do, so it probably exaggerates differences between layers. The slab's free faces can set its gap. The melt's height is fixed by an assumed volume for each oxide, which the added thickness mostly repeats.", "note": "This is one small glass. Its step scatters from glass to glass by 0.6 to 1.2 V, depending on the layer, so only the mean of many is a prediction. A state's shares are as the DFT code divides it among the atoms, and another division would give other shares.", "zero_of_the_shifts": "The blank only adds HfO₂ to HfO₂, which should shift nothing, yet its vacuum step lies 0.21 ± 0.05 V from that of the stack with no layer, for an unknown cause. So the zero of these shifts is unsure by about that much, and those from the blank were mostly more negative than the measured ones.", "threshold_shift_of_all_cells_V": {"mean": -0.44, "standard_error": 0.072, "cells": 128, "mean_from_the_stack_with_no_layer": -0.226}, "r2SCAN": {"vacuum_step_hafnia_less_silica_eV": -0.756, "slab_gap_eV": 3.964, "highest_filled_state_shares": {"O": 0.95, "Si": 0.03, "Hf": 0.01, "Ge": 0.0, "Sr": 0.01}, "lowest_empty_state_shares": {"O": 0.54, "Si": 0.05, "Hf": 0.32, "Ge": 0.08, "Sr": 0.01}, "threshold_shift_V": -0.432, "largest_force_left_eV_per_angstrom": 0.118, "dopants": {"Ge": {"effective_coordination_number": 3.95, "oxygen_bond_angstrom": 1.746, "share_of_its_oxygens_on_Si": 0.5, "share_of_its_oxygens_on_Hf": 0.5}, "Sr": {"effective_coordination_number": 5.44, "oxygen_bond_angstrom": 2.556, "share_of_its_oxygens_on_Si": 0.6, "share_of_its_oxygens_on_Hf": 0.6}}, "Si_O_Si_bridges": 43, "oxygens_on_one_Si": 10, "O_O_bonds": 0}, "structure_from_the_learned_potentials": {"cell_angstrom": [10.5, 10.5, 28.0], "elements": "O O O O O O Si O O O O O Si Si O O Si O O Si O O Si Si O O O Si O Si Si O O O O O Si O O O Si O O Si Si Si O Si Si Si Si Si O O Si Si O O O O O Si O O Si O O O O O O O Hf O Hf Hf O Hf Hf Hf O Hf O O O O O O O Hf Hf O Hf Hf O O O O Hf O O O Hf O O O O Hf O O O O O Hf O O O Hf Hf Hf O Hf O O O Hf Hf O O O O O O O O O O Hf Hf O O O Hf O Ge Sr Ge O O O O O Sr O", "tags": "1101110100001111010000111111010101100110101000101111100111111001100000012111212122221221212121112122112121121112211121111222212211221222212111221111111111", "positions_angstrom": [[9.0, 4.729, 13.848], [1.26, 5.553, 14.972], [5.738, 10.232, 6.367], [9.873, 7.173, 14.548], [2.971, 3.68, 11.564], [3.026, 0.225, 10.696], [6.43, 6.566, 7.596], [1.096, 6.94, 12.458], [1.25, 0.537, 7.48], [0.655, 1.933, 5.36], [3.642, 8.702, 6.806], [6.142, 5.999, 9.117], [3.32, 3.303, 10.02], [4.634, 6.035, 9.75], [10.083, 1.239, 9.079], [4.826, 6.794, 13.849], [0.728, 7.141, 7.996], [2.074, 2.396, 9.524], [9.621, 7.134, 5.45], [8.644, 1.46, 8.335], [10.139, 5.967, 7.754], [3.02, 0.403, 5.687], [3.763, 3.121, 12.842], [0.331, 0.552, 14.144], [7.952, 9.623, 11.402], [7.007, 1.544, 11.951], [10.347, 8.898, 11.119], [0.947, 6.917, 14.112], [0.461, 9.756, 5.255], [5.401, 5.726, 12.736], [0.999, 1.764, 8.517], [3.745, 4.715, 9.327], [2.16, 6.698, 7.344], [0.821, 7.094, 9.667], [8.407, 3.738, 11.599], [4.944, 6.432, 6.881], [1.363, 0.512, 5.864], [7.882, 2.285, 9.512], [9.49, 1.183, 11.491], [7.773, 0.113, 8.109], [4.334, 0.657, 9.81], [8.379, 9.39, 5.938], [7.022, 5.868, 12.627], [7.14, 9.61, 6.995], [4.124, 10.233, 6.745], [3.674, 7.267, 7.516], [4.574, 2.278, 9.935], [10.28, 2.947, 6.345], [0.151, 7.286, 11.156], [9.455, 10.06, 11.822], [2.942, 0.3, 12.33], [8.252, 2.204, 11.099], [9.357, 6.273, 11.469], [0.056, 8.493, 7.401], [9.87, 8.713, 5.948], [6.554, 10.426, 11.751], [1.498, 0.714, 12.938], [3.404, 9.32, 12.772], [5.184, 1.816, 15.396], [9.794, 9.91, 13.421], [2.902, 3.252, 14.21], [9.252, 5.818, 6.398], [8.962, 2.128, 6.883], [4.709, 6.132, 11.343], [8.522, 5.179, 12.366], [9.746, 4.379, 5.754], [3.961, 7.389, 9.111], [6.796, 8.162, 7.659], [7.65, 5.815, 6.803], [4.055, 0.388, 8.238], [0.745, 3.134, 7.66], [5.626, 10.393, 10.402], [5.222, 6.712, 21.215], [7.319, 5.203, 16.173], [5.449, 0.038, 16.432], [7.086, 3.207, 18.67], [5.222, 2.828, 22.688], [7.151, 8.314, 18.591], [3.472, 4.124, 22.318], [1.725, 0.395, 17.292], [1.722, 2.829, 22.691], [6.973, 9.375, 22.316], [10.472, 0.345, 20.93], [6.972, 2.874, 20.734], [6.052, 9.79, 13.082], [5.224, 8.08, 22.686], [5.222, 0.02, 22.74], [4.777, 9.072, 15.301], [3.47, 2.873, 20.734], [1.754, 5.559, 16.982], [3.472, 9.374, 22.316], [7.367, 10.476, 15.692], [6.97, 4.124, 22.318], [10.418, 3.096, 18.508], [6.656, 7.587, 16.838], [1.802, 4.191, 18.48], [3.472, 0.346, 20.926], [3.009, 1.974, 16.877], [8.72, 6.71, 21.216], [10.476, 8.125, 20.73], [3.502, 6.784, 17.064], [8.606, 1.615, 19.146], [10.472, 9.372, 22.317], [1.904, 1.667, 19.083], [3.473, 5.597, 20.929], [0.042, 6.662, 17.065], [1.432, 9.24, 18.35], [1.722, 6.71, 21.214], [1.185, 10.48, 15.428], [5.189, 1.941, 19.043], [8.787, 4.18, 18.785], [8.722, 8.079, 22.687], [8.722, 0.021, 22.745], [8.472, 0.602, 17.334], [3.754, 9.913, 17.6], [3.905, 4.355, 16.558], [10.473, 2.872, 20.736], [9.32, 5.434, 15.72], [10.406, 7.888, 18.616], [3.524, 2.994, 18.664], [10.476, 4.122, 16.706], [5.223, 1.461, 21.216], [3.473, 8.124, 20.732], [1.722, 5.27, 22.741], [5.222, 5.27, 22.743], [5.522, 5.91, 17.103], [1.722, 1.46, 21.218], [8.723, 2.83, 22.691], [9.029, 9.225, 17.959], [5.525, 4.539, 18.528], [8.718, 5.27, 22.744], [6.971, 5.596, 20.928], [1.76, 6.846, 19.046], [6.976, 8.125, 20.731], [1.722, 8.079, 22.685], [6.974, 0.348, 20.928], [1.723, 0.02, 22.744], [3.34, 8.169, 18.551], [10.471, 4.124, 22.32], [6.59, 10.183, 18.112], [5.251, 7.261, 18.968], [8.644, 6.998, 19.152], [8.724, 1.462, 21.219], [10.47, 5.597, 20.93], [3.798, 8.297, 14.111], [7.592, 2.383, 14.449], [3.829, 2.875, 15.618], [9.857, 1.727, 14.544], [10.407, 1.351, 17.391], [4.021, 1.52, 12.69], [2.183, 7.874, 14.65], [7.396, 2.284, 16.953], [7.518, 8.451, 14.374], [5.077, 4.129, 13.077]]}, "structure_after_r2SCAN": {"cell_angstrom": [10.5, 10.5, 28.0], "elements": "O O O O O O Si O O O O O Si Si O O Si O O Si O O Si Si O O O Si O Si Si O O O O O Si O O O Si O O Si Si Si O Si Si Si Si Si O O Si Si O O O O O Si O O Si O O O O O O O Hf O Hf Hf O Hf Hf Hf O Hf O O O O O O O Hf Hf O Hf Hf O O O O Hf O O O Hf O O O O Hf O O O O O Hf O O O Hf Hf Hf O Hf O O O Hf Hf O O O O O O O O O O Hf Hf O O O Hf O Ge Sr Ge O O O O O Sr O", "tags": "1101110100001111010000111111010101100110101000101111100111111001100000012111212122221221212121112122112121121112211121111222212211221222212111221111111111", "positions_angstrom": [[9.074, 4.912, 13.823], [1.375, 5.771, 14.902], [5.738, 10.232, 6.367], [10.001, 7.391, 14.452], [3.008, 3.725, 11.534], [3.069, 0.328, 10.685], [6.43, 6.566, 7.596], [1.208, 7.095, 12.39], [1.25, 0.537, 7.48], [0.655, 1.933, 5.36], [3.642, 8.702, 6.806], [6.142, 5.999, 9.117], [3.326, 3.333, 9.989], [4.636, 6.047, 9.749], [10.086, 1.213, 9.069], [4.898, 6.93, 13.82], [0.728, 7.141, 7.996], [2.071, 2.424, 9.513], [9.621, 7.134, 5.45], [8.644, 1.46, 8.335], [10.139, 5.967, 7.754], [3.02, 0.403, 5.687], [3.823, 3.227, 12.82], [0.443, 0.722, 14.141], [8.05, 9.793, 11.359], [7.051, 1.665, 11.908], [10.42, 9.037, 11.092], [1.075, 7.122, 14.037], [0.461, 9.756, 5.255], [5.452, 5.844, 12.72], [0.999, 1.764, 8.517], [3.738, 4.748, 9.301], [2.16, 6.698, 7.344], [0.837, 7.164, 9.645], [8.449, 3.868, 11.577], [4.944, 6.432, 6.881], [1.363, 0.512, 5.864], [7.925, 2.361, 9.483], [9.558, 1.356, 11.489], [7.773, 0.113, 8.109], [4.375, 0.713, 9.789], [8.379, 9.39, 5.938], [7.067, 5.974, 12.574], [7.14, 9.61, 6.995], [4.124, 10.233, 6.745], [3.674, 7.267, 7.516], [4.596, 2.337, 9.862], [10.28, 2.947, 6.345], [0.21, 7.423, 11.134], [9.551, 10.221, 11.795], [3.022, 0.426, 12.316], [8.298, 2.334, 11.072], [9.415, 6.42, 11.462], [0.056, 8.493, 7.401], [9.87, 8.713, 5.948], [6.625, 10.538, 11.722], [1.587, 0.872, 12.919], [3.503, 9.446, 12.713], [5.331, 2.074, 15.352], [9.911, 10.082, 13.391], [2.98, 3.399, 14.188], [9.252, 5.818, 6.398], [8.962, 2.128, 6.883], [4.721, 6.185, 11.334], [8.578, 5.322, 12.342], [9.746, 4.379, 5.754], [3.961, 7.389, 9.111], [6.796, 8.162, 7.659], [7.65, 5.815, 6.803], [4.055, 0.388, 8.238], [0.745, 3.134, 7.66], [5.682, 10.483, 10.384], [5.419, 7.126, 21.126], [7.526, 5.666, 16.177], [5.624, 0.274, 16.329], [7.315, 3.595, 18.567], [5.419, 3.242, 22.599], [7.35, 8.741, 18.511], [3.669, 4.538, 22.229], [1.907, 0.756, 17.25], [1.919, 3.243, 22.602], [7.17, 9.789, 22.227], [10.669, 0.759, 20.841], [7.169, 3.288, 20.645], [6.153, 9.872, 13.047], [5.422, 8.494, 22.597], [5.419, 0.435, 22.651], [4.854, 9.298, 15.248], [3.667, 3.288, 20.644], [1.921, 5.912, 16.928], [3.669, 9.789, 22.227], [7.523, 10.808, 15.57], [7.167, 4.538, 22.229], [10.641, 3.445, 18.459], [6.769, 8.06, 16.766], [2.028, 4.585, 18.43], [3.669, 0.76, 20.837], [3.168, 2.342, 16.839], [8.917, 7.125, 21.127], [10.673, 8.539, 20.64], [3.684, 7.131, 16.998], [8.786, 1.988, 19.035], [10.67, 9.786, 22.228], [2.088, 2.063, 19.019], [3.67, 6.011, 20.84], [0.216, 7.02, 16.961], [1.635, 9.62, 18.327], [1.919, 7.124, 21.125], [1.328, 10.698, 15.419], [5.395, 2.33, 18.955], [9.01, 4.556, 18.735], [8.92, 8.494, 22.598], [8.919, 0.435, 22.656], [8.674, 1.0, 17.188], [3.951, 10.265, 17.546], [4.14, 4.688, 16.452], [10.67, 3.286, 20.647], [9.507, 5.701, 15.672], [10.584, 8.272, 18.504], [3.754, 3.393, 18.587], [10.701, 4.45, 16.679], [5.42, 1.875, 21.126], [3.67, 8.538, 20.642], [1.919, 5.684, 22.652], [5.419, 5.684, 22.654], [5.688, 6.313, 17.067], [1.919, 1.875, 21.129], [8.92, 3.244, 22.602], [9.221, 9.602, 17.803], [5.718, 4.916, 18.462], [8.916, 5.684, 22.655], [7.168, 6.011, 20.839], [1.931, 7.223, 18.946], [7.173, 8.539, 20.641], [1.919, 8.493, 22.596], [7.172, 0.763, 20.839], [1.92, 0.434, 22.654], [3.514, 8.532, 18.48], [10.668, 4.538, 22.231], [6.805, 10.608, 18.013], [5.451, 7.637, 18.889], [8.833, 7.413, 19.061], [8.921, 1.876, 21.13], [10.667, 6.011, 20.841], [3.923, 8.467, 14.075], [7.691, 2.611, 14.34], [4.007, 3.183, 15.566], [9.935, 1.862, 14.572], [10.621, 1.71, 17.341], [4.116, 1.63, 12.673], [2.289, 8.079, 14.599], [7.661, 2.721, 16.811], [7.73, 8.687, 14.392], [5.137, 4.241, 13.055]]}, "run_times": ["melt and quench of 2 cells with the learned potential PET-MAD, 64 runs (154 atoms): 1,842 to 5,367 s each on 4 vCPUs (AMD EPYC, Intel Xeon).", "r²SCAN relaxation, 128 runs (154 atoms): 109 to 813 s each on 16 vCPUs (AMD EPYC, Intel Xeon).", "HSE06 single point, 4 runs (154 atoms): 447 to 645 s each on 16 vCPUs (AMD EPYC)."]}